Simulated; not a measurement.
{"guest": "Cl", "face": "RuAl(100)", "about": "Cl in place of Ru, from the face inwards. That bears on whether it gathers at the face of a growing film of RuAl, or is buried in it. The face was cut from the crystal with a = 2.99 Å, with Al outermost.", "method": "Plane-wave PAW DFT in VASP 6.6.1, with its usual datasets at 450 eV. rev-vdW-DF2 made the structures, from the proposals of the learned potential PET-MAD. RPBE, BEEF-vdW and r²SCAN+rVV10 are single points on those, with all lengths scaled to each one's own lattice. The face is an ideal one, in a small cell with no other defect, and energies are electronic unless they say otherwise. The slab is Al40Ru32, 11.8 Å thick with its lowest 24 atoms held, in a cell of 0.72 nm² by 25.5 Å. Its k-mesh is 3×3 for structures and 4×4 shifted for energies, which are extrapolated from a Gaussian smearing of 0.2 eV, and have a dipole correction. The slab's runs have no spin, and each state was tested for a magnet from one start in rev-vdW-DF2. Against rev-vdW-DF2's, lengths are +1.0% in RPBE, +0.6% in BEEF-vdW, -0.4% in r²SCAN+rVV10. The guest is counted from HCl less ½ H2, in the gas, and the atom that it replaces from solid Ru, which needn't be in equilibrium with this compound.", "search": "One Ru atom was replaced in each of 2 of its planes. At each site, PET-MAD relaxed 32 starts up to 1.5 Å off the site, and DFT the lowest one or two that stayed within 2.4 Å of it and left the other atoms on theirs. Any structure in which whole planes of the film had slid was set aside, even if lower, since these values are for the unfaulted film. The guest may be lower between the atoms, on top of the face, or where a neighbour has filled the site, none of which is sought here, and nor is any barrier.", "known_errors": ["Our check against measurements, mostly quoted ones, had only lone atoms in pure metals, with no halogen and only two on a lattice site. It added the interstitials' zero-point energies. For the deepest H's energy against the enthalpy of solution in the bulk, in 14 cases (H), rev-vdW-DF2 was off by a mean 0.11 eV (24% of their mean size), and by 21% in the changes between them, which met our mark. The first figure is 42% in RPBE, 52% in BEEF-vdW and 23% in r²SCAN+rVV10. For the face's state against the deepest, beside the enthalpy of segregation, in 15 cases (C, S, Si and H), rev-vdW-DF2 was off by a mean 0.29 eV (23% of their mean size), and by 56% in the changes between them, which missed our mark. The first figure is 25% in RPBE, 25% in BEEF-vdW and 30% in r²SCAN+rVV10. Those on a lattice site were off by 0.70 eV (50%) and 0.75 eV (79%), against measurements that we had marked beforehand as weak.", "In random samples, the differences between a case's states and tops moved by a mean 0.01 eV (1% of their mean size) and at most 0.10 eV, in 174 cases, with two more k-points each way in rev-vdW-DF2. Lone atoms' formation energies then moved by a mean 0.01 eV (1% of their mean size) and at most 0.14 eV, in 171 cases. The Bader charges' grid wasn't tested.", "Our DFT code, a second code with its own datasets, differed on the energies between states and tops by a mean 0.02 eV (1% of their mean size) and at most 0.14 eV, in 122 cases, and in r²SCAN+rVV10 by a mean 0.02 eV (1% of their mean size) and at most 0.15 eV, in 122 cases. It didn't repeat the formation energies.", "On lattice sites, a larger slab moved those differences in rev-vdW-DF2 by a mean 0.11 eV (13% of their mean size) and at most 0.53 eV, in 18 cases, and the formation energies by a mean 0.09 eV (5% of their mean size) and at most 0.59 eV, in 20 cases.", "Between the atoms, a larger slab moved those differences in rev-vdW-DF2 by a mean 0.08 eV (4% of their mean size) and at most 0.37 eV, in 9 cases, and the formation energies by a mean 0.05 eV (4% of their mean size) and at most 0.20 eV, in 9 cases.", "With three times the starts, on the same potential, 1 of 119 states and 1 of 15 tops were new or over 0.05 eV lower."], "sites": [{"site_under_the_outermost_atoms_Å": 1.3, "the_guest_lies": "in the site", "formation_energy_eV": {"rev-vdW-DF2": 3.61, "RPBE": 4.4, "BEEF-vdW": 4.13, "r²SCAN+rVV10": 4.25, "range": "0.79 eV, 19% of their mean size", "signs": "agree"}, "energy_over_that_at_4.3_Å_eV": {"rev-vdW-DF2": 0.41, "RPBE": 0.51, "BEEF-vdW": 0.49, "r²SCAN+rVV10": 0.63, "range": "0.22 eV, 43% of their mean size", "signs": "agree"}, "in_rev-vdW-DF2": {"move_off_the_site_Å": 0.64, "height_over_the_clean_face's_outermost_atoms_Å": -1.56, "nearest_neighbours_Å": {"Al": [2.32, 2.64, 2.7, 2.7, 2.82, 2.82], "Ru": [2.51, 2.51, 2.71]}, "bader_charge_e": -0.9, "largest_move_of_a_film_atom_Å": 0.45, "it_and_its_neighbours_Å": "Cl 0.00 0.00 -1.56; Al 1.84 0.00 -2.98; Ru 1.47 2.00 -1.21; Ru 1.47 -2.01 -1.21; Al 1.78 0.00 0.39; Al -0.63 2.27 -2.88; Al -0.63 -2.27 -2.88; Ru -0.52 0.00 -4.22; Al -0.64 -2.15 0.14; Al -0.64 2.15 0.14"}}, {"site_under_the_outermost_atoms_Å": 4.3, "the_guest_lies": "in the site", "formation_energy_eV": {"rev-vdW-DF2": 3.2, "RPBE": 3.9, "BEEF-vdW": 3.64, "r²SCAN+rVV10": 3.62, "range": "0.70 eV, 19% of their mean size", "signs": "agree"}, "in_rev-vdW-DF2": {"move_off_the_site_Å": 0.52, "height_over_the_clean_face's_outermost_atoms_Å": -4.58, "nearest_neighbours_Å": {"Al": [2.35, 2.64, 2.65, 2.65], "Ru": [2.64, 2.65, 2.68]}, "bader_charge_e": -0.88, "largest_move_of_a_film_atom_Å": 0.28, "it_and_its_neighbours_Å": "Cl 0.00 0.00 -4.58; Al 0.00 1.92 -5.93; Ru 2.05 1.63 -4.28; Al 0.00 1.80 -2.64; Ru -2.06 1.63 -4.28; Al 2.27 -0.48 -5.85; Al -2.28 -0.48 -5.84; Ru 0.00 -0.41 -7.22"}}], "doubts": ["Some of these results are doubtful; see the notes after them."], "notes_on_the_results": {"doubts": ["The state at 1.3 Å isn't the lowest that was found. A structure with the guest over 2.4 Å from the site lies 3.99 eV lower, in rev-vdW-DF2 on the structures' mesh, and such structures weren't sought for themselves."]}, "run_times": ["rev-vdW-DF2 single points on a crystal at several volumes in VASP, 2 runs (2 atoms): 370 to 379 s each on 16 vCPUs (AMD EPYC).", "RPBE single points on a crystal at several volumes in VASP, 2 runs (2 atoms): 29 to 45 s each on 16 vCPUs (AMD EPYC).", "BEEF-vdW single points on a crystal at several volumes in VASP, 2 runs (2 atoms): 378 to 384 s each on 16 vCPUs (AMD EPYC).", "r²SCAN+rVV10 single points on a crystal at several volumes in VASP, 2 runs (2 atoms): 96 to 132 s each on 16 vCPUs (AMD EPYC).", "a search with the learned potential PET-MAD, 3 runs (72 atoms): 42 to 103 s each on 16 vCPUs (AMD EPYC).", "rev-vdW-DF2 relaxation of a slab in VASP, with the learned potential PET-MAD choosing the steps, 6 runs (72 atoms): 855 to 2,391 s each on 16 vCPUs (AMD EPYC, Intel Xeon).", "rev-vdW-DF2 single point on a slab in VASP, with Bader's charges by critic2, 3 runs (72 atoms): 687 to 884 s each on 16 vCPUs (AMD EPYC, Intel Xeon).", "RPBE, BEEF-vdW and r²SCAN+rVV10 single points on a slab in VASP, 3 runs (72 atoms): 2,071 to 3,591 s each on 16 vCPUs (AMD EPYC, Intel Xeon).", "rev-vdW-DF2 test for spin in VASP, 3 runs (72 atoms): 1,640 to 2,400 s each on 16 vCPUs (AMD EPYC).", "rev-vdW-DF2 relaxation of a molecule, and its single points in four functionals, in VASP, 2 runs (2 atoms): 132 to 182 s each on 16 vCPUs (AMD EPYC)."]}